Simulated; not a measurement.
{"material": "amorphous Hf₅₁La₄₉ oxynitride with 11% N", "family": "amorphous high-κ oxides", "design": {"base": "Hf", "second": "La", "second_percent": 49, "third": null, "third_percent": 0, "fourth": null, "fourth_percent": 0, "nitrogen": 11}, "nominal_atomic_percent": {"Hf": 19.15, "La": 18.4, "N": 6.87, "O": 55.59}, "method": "The learned potential PET-MAD-S 1.6 cooled 6 melts of about 102 atoms (starting temperature 4300 to 4500 K) at 94 to 300 K/ps, with its pressure corrected to DFT's, to 45% of their starting temperature, and then to 300 K in a few ps. r²SCAN+rVV10 then relaxed each glass's atoms and volume at 0 K. Springs kept the hot anions from pairing. So fast a quench leaves more disorder than a real glass has, and the composition may really crystallise or unmix. VASP then calculated the cells in r²SCAN+rVV10 at one k-point, without spin. A cell counts as relaxed if no force is over 0.15 eV/Å. A learned potential proposes how the ions follow a strain or a field, and directions in which it slides are pinned. That can leave one cell's modulus a fifth too high. The moduli are Voigt's averages, an upper bound. Neighbours are counted within 1.32 times the cation's usual distance to its three nearest anions, and their means are over the cations. The mean bond length averages each kind of bond's median. The formation energy is from the elements' crystals and molecules, whose runs had their own cutoff and k-meshes, with no correction. The electrons' responses are plain r²SCAN's. The spectrum is of independent electrons on a finer mesh, with the empty bands raised by HSE06's shift. Tauc's line is fitted where α is 30,000 to 200,000 per cm, and no gap is given where it ends well below the cells' lowest transitions. The index is at 633 nm, from ε∞ in a finite field, with that spectrum's dispersion.", "check_against_measurements": {"summary": "Against measurements on dense films and bulk glasses of oxides and oxynitrides, this method's mean error, and its root-mean-square error in a change, were: density 1% low and 5% (45 cases); Young's modulus 18% low and 21% (29 cases); index 1% high and 3% (34 cases); dielectric constant κ 3% low and 37% (76 cases); Tauc gap 13% low and 23% (31 cases, and 1 with no value). Over amorphous materials of all sorts, they were 1% high and 2% for 50 bond lengths, and 1% high and 13% for 53 coordination numbers. No formation energy or thermal conductivity was compared.", "properties": {"density": {"bar": "met", "least_change_taken_as_resolved": "12%"}, "Young's modulus": {"bar": "missed, with an error in a change of 21% (23% among films), against a bar of 11% and 64% for predicting no change", "least_change_taken_as_resolved": "26%"}, "refractive index": {"bar": "missed, with an error in a change of 4.1% among films, against a bar of 3.5% and 19% for predicting no change", "least_change_taken_as_resolved": "7%"}, "dielectric constant κ": {"bar": "missed, with an error in a change of 37% (45% among films), against a bar of 15% and 90% for predicting no change", "least_change_taken_as_resolved": "57%"}, "Tauc gap": {"bar": "missed, with an error in a change of 23%, against a bar of 9% and 39% for predicting no change", "least_change_taken_as_resolved": "26%"}, "mean bond length": {"bar": "missed, with an error in a change of 2.7% among films, against a bar of 2% and 22% for predicting no change", "least_change_taken_as_resolved": "4%"}, "mean coordination number": {"bar": "missed, with an error in a change of 13% (15% among films), against a bar of 10% and 69% for predicting no change", "least_change_taken_as_resolved": "17%"}}}, "known_limit": "In the comparison with measurements, five of nine films with much La or Zr had a calculated κ of 1.6 to 1.8 times the measured one, though two of LaLuO₃ had a third too little. So a rise in κ that comes from adding either may not be real.", "density_g_per_cm3": {"mean": 7.769, "standard_error": 0.07, "cells": 6}, "youngs_modulus_gpa": {"mean": 103.436, "standard_error": 5.005, "cells": 6}, "refractive_index": {"mean": 2.13, "standard_error": 0.011, "cells": 4}, "static_dielectric_constant": {"mean": 22.812, "standard_error": 0.795, "cells": 4}, "tauc_gap_ev": {"mean": 4.223, "standard_error": 0.048, "cells": 4}, "mean_coordination": {"mean": 6.336, "standard_error": 0.057, "cells": 6}, "mean_bond_length_angstrom": {"mean": 2.314, "standard_error": 0.003, "cells": 6}, "formation_energy_ev_per_atom": {"mean": -3.504, "standard_error": 0.006, "cells": 6}, "reuss_lower_bound_on_youngs_modulus_gpa": 90.651, "neighbours": {"Hf": {"N": {"number": 0.94, "median_distance_angstrom": 2.083}, "O": {"number": 4.752, "median_distance_angstrom": 2.088}}, "La": {"N": {"number": 0.5, "median_distance_angstrom": 2.554}, "O": {"number": 6.509, "median_distance_angstrom": 2.504}}, "N": {"Hf": {"number": 2.619, "median_distance_angstrom": 2.083}, "La": {"number": 1.333, "median_distance_angstrom": 2.554}}, "O": {"Hf": {"number": 1.64, "median_distance_angstrom": 2.088}, "La": {"number": 2.15, "median_distance_angstrom": 2.504}}}, "spectrum": {"note": "Near and below the gap it includes the defect states that so fast a quench leaves.", "photon_energy_ev": [3.2, 3.7, 4.2, 4.7, 5.2, 5.7, 6.2, 6.7, 7.2], "epsilon_2": [0.0, 0.0, 0.041, 0.272, 0.942, 1.845, 2.7, 3.932, 4.867]}, "notes_on_the_results": {"remarks": ["1 of the 6 melts showed Bragg peaks at first, and ended amorphous only when cooled again, faster.", "HSE06's highest filled and lowest empty levels at Γ, which may be a defect's, lie 3.88, 4.18, 3.94, 4.10 eV apart in the cells. It puts the six levels on each side of the gap 0.92 eV further apart, on average, than r²SCAN does.", "Tauc's line is fitted to the cells' mean r²SCAN spectrum of independent electrons, raised by that much, where α is 30,000 to 200,000 cm⁻¹. α first reaches 10,000 cm⁻¹ at 4.50 eV and 100,000 cm⁻¹ at 5.25 eV.", "The cells' own indices are 2.144, 2.146, 2.100, 2.131, and those cells' mean density is 7.682 g/cm³."]}, "run_times": ["melt and quench on the learned potential PET-MAD-S 1.6 (with VASP's single points, to correct its pressure), 6 runs (96 to 104 atoms): 6,743 to 10,147 s each on 4 vCPUs (AMD EPYC).", "r²SCAN+rVV10 relaxation in VASP, 6 runs (96 to 104 atoms): 514 to 7,851 s each on 16 vCPUs (AMD EPYC, Intel Xeon).", "r²SCAN response to a field in VASP, 4 runs (101 to 104 atoms): 3,325 to 5,388 s each on 16 vCPUs (AMD EPYC, Intel Xeon).", "r²SCAN+rVV10 force constants in VASP, 4 runs (101 to 104 atoms): 1,448 to 3,294 s each on 16 vCPUs (AMD EPYC).", "r²SCAN+rVV10 elastic constants in VASP, 6 runs (96 to 104 atoms): 1,584 to 5,161 s each on 16 vCPUs (AMD EPYC, Intel Xeon).", "HSE06 levels in VASP, 4 runs (101 to 104 atoms): 514 to 854 s each on 16 vCPUs (AMD EPYC).", "r²SCAN optical spectrum in VASP, 4 runs (101 to 104 atoms): 1,507 to 1,788 s each on 16 vCPUs (AMD EPYC)."]}